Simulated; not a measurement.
{"formula": "Co3NiSi8", "space_group": "Pm-3m", "property": "dilute substitutional solute", "of": {"solute": "Zr"}, "method": {"name": "r²SCAN supercell, relaxed in a fixed cell and corrected for its strain", "program": "dft", "known_error": "In pure non-magnetic metals, plain r²SCAN missed 22 measured heats of solution by 0.13 eV on average and up to 0.5, 32 changes of volume by 0.6 Å³ and up to 3.8, with transition metals' the worst, and 18 bindings with a vacancy by 0.07 eV and up to 0.2, and all three heats at saturation were 0.3 to 0.7 eV too high; no compound was checked."}, "notes": ["One atom of Zr took the place of one of Si or Ni or Co in a supercell of 96 atoms that repeats every 10.6 Å, and the atoms were relaxed in the fixed cell. Each of three unlike sites was calculated.", "No site between the atoms was calculated. Each relaxation kept its starting symmetry, so a lower form with less would have been missed. Zero-point motion and the entropy of vibrations are left out."], "values": {"replaces": "Si", "heat_of_solution_from_its_element_eV": 0.66, "chemical_potential_of_the_replaced_atom_for_that_heat_from_its_element_eV": -0.3, "heat_of_solution_at_saturation_eV": 2.53, "change_of_volume_Å3_per_solute_atom": 13.2, "strongest_binding_with_a_neighbouring_vacancy_eV": 1.03, "that_vacancy_is_of": "Ni"}, "structure": {"cell": {"a": 5.324}, "sites": [["Co", "3c", 0, 0.5, 0.5], ["Ni", "1a", 0, 0, 0], ["Si", "8g", 0.2521, 0.2521, 0.2521]], "relaxed_in": "r²SCAN", "starting_structure": "an ordered model of a disordered alloy, made by putting other elements into a structure from the Materials Project or the Crystallography Open Database and relaxing it with the learned potential PET-OMat"}, "ground_state": {"method": "r²SCAN", "program": "dft", "energy_above_hull_meV_per_atom": 0, "magnetic_order": "none"}, "notes_on_the_results": {"notes": ["Its heat of solution on Si is 0.66 eV, counted from ω-Zr (space group P6/mmm, lower in r²SCAN than its usual form). That is for the growth of the host that favours the solute most, with a chemical potential, counted from the element at 0 K, of −0.30 eV for Si, in equilibrium with solid CoNiSi₄ from the Materials Project and solid CoSi from the Materials Project. It would be 3.11 eV on Ni and 3.35 eV on Co, in the growth that favours each. So those differences aren't site preferences. In a growth in which the host is poorest in Si, the Zr prefers the site of Si to that of Ni by 3.23 eV. In a growth in which the host is poorest in Ni, the Zr prefers the site of Si to that of Ni by 2.15 eV. In a growth in which the host is poorest in Co, the Zr prefers the site of Si to that of Ni by 2.32 eV. At saturation the heat on Si is 2.53 eV, with chemical potentials, counted from the elements at 0 K, of −1.82 eV for Zr and −0.24 eV for Si, in equilibrium with solid CoSi₂ from the Materials Project, solid Zr₂Co₃Si₅ from Alexandria and solid ZrNi₂Si₂ from the Materials Project. That heat depends on how stable solid Zr₂Co₃Si₅ really is, for which only a predicted structure was used. The higher that is, the less dissolves.", "Relaxing moves the nearest atoms: 3 Co by 0.11 Å outwards on average; 1 Ni by 0.13 Å outwards; 6 Si by 0.09 Å outwards on average. By the cell's stress and the host's bulk modulus, each atom of Zr would swell the crystal by 13.2 Å³, or 105% of a mean atom's volume. For the fixed cell's strain, 0.06 eV has been taken off its energy there. For so large a misfit, larger cells changed the heats by up to 0.2 eV in our tests. The Zr has next to no moment.", "Its binding energy with a vacancy of Ni at 2.32 Å is 1.03 eV, so they attract. There the Zr, which is on Si, moves 0.53 Å towards the empty site, which is 23% of the way. With other neighbours it is 0.99 eV for Co at 2.30 Å, 0.63 eV for Si at 2.68 Å and 0.58 eV for Si at 2.64 Å. Each is counted from the solute and the vacancy in cells of their own, with every cell corrected for its strain. A lone vacancy takes 1.78 eV on Co, 1.78 eV on Ni and 2.08 eV on Si, in the growth for which the heat of solution is given."]}, "run_times": {"this_property": ["Choice of a supercell: 3 s on 16 vCPUs (AMD EPYC).", "r²SCAN single point, 3 runs (12 atoms, 1,024 k-points): 12 to 16 s each on 4 vCPUs (AMD EPYC), summing to 41 s.", "r²SCAN single point, 24 runs: from 43 s (96 atoms, 3×3×3 k-mesh, spin-polarised) to 6.8 min (95 atoms, 128 k-points) on 16 vCPUs (AMD EPYC), summing to 63 min.", "r²SCAN relaxation in a fixed cell, 20 runs (3×3×3 k-mesh): from 32 s (96 atoms, 4 steps) to 3.7 min (96 atoms, 5 steps) on 16 vCPUs (AMD EPYC), summing to 34 min.", "Together these used 26 vCPU-hours.", "Its runs, timed or not, include those on the perfect crystal, but not any shared ones behind its elements' energies and its competing phases."]}}